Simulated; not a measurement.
{"material": "V₃Ge on AlGaN₂(10-10)", "family": "contacts to nitride semiconductors", "design": {"semiconductor": "AlGaN2", "face": "(10-10)", "contact": "V3Ge"}, "name": "V₃Ge on AlGaN₂(10-10)", "semiconductor": "AlGaN2", "semiconductor_face": "(10-10)", "contact": "V3Ge", "contact_structure": "relaxed from COD 1538974", "contact_space_group": "Pm-3n", "spin": "none, so any magnetic order is left out", "terminating_element": null, "segregated_element": null, "method": "Periodic cells of alternating semiconductor and contact, each with two interfaces and its own orientation of the contact, which takes the strain. The learned potential PET-MAD chose each cell's endings and arrangement. Our DFT code then relaxed all but the semiconductor's middle in r²SCAN (PAW, 480 eV). A barrier joins r²SCAN's Fermi level to the bulk's HSE06 band edges through the electrostatic potential in that middle, with spin–orbit coupling in the valence edge. It is the named face's, and the interface energy is the mean of that face's and the opposite one's. The interface energy is against the bulk semiconductor and the strained contact, whose strain energy is the learned potential's, at the chemical potentials given, which are in the middle of any range that is left free, and against the pure element for any added atoms. That with no reservoir has each cell at the potentials that favour it least, of those that the two crystals allow with the difference between the two mixed elements held as given. A relaxation has settled once its forces are under 0.12 eV/Å and the next step promises under 0.03 eV, or once they are under 0.35 eV/Å and two steps have gained under 0.03 eV.", "check_against_measurements": {"summary": "This method failed its comparison with measurements on such contacts. Against published electron barriers of 13 contacts on GaN and AlN, it was 1.16 eV off (root mean square), though studies of n-type and p-type layers differ by more than that among themselves. Within one study, the difference between two contacts was 1.00 eV off, which is worse than the 0.42 eV of predicting none. AlGaN₂, BN, most compounds and interface energies are unchecked. That comparison came before the search was made to favour stoichiometric faces, and a rerun of most of its cases was still worse than predicting none. The calculated gaps of GaN and AlN are 3.15 and 5.61 eV, against a measured 3.43 (Liu et al., MRS Proceedings) and 6.02 (Physical Review B 82, 075208, 2010). So these values are this method's, and aren't known to be a real contact's.", "properties": {}}, "notes": ["with one cell, the barrier is that of the arrangement found, and another search could give a different one", "this face is nonpolar, but the ordered crystal's two sides differ, so the barrier is one side's, and is rough, as the potential's slope in the semiconductor's middle is followed in a straight line to the face", "every interface is clean and at 0 K; the search lets the outer 3 to 4 Å of each crystal mix, which for a reactive metal can take up most or all of the contact, as that may be only 11 Å thick", "the search is short and can miss the lowest arrangement, and the barriers have no image lowering or band bending", "the k-mesh is shifted to leave out the zone's centre, so states at a band's very edge aren't sampled; a negative barrier means that the Fermi level lies in the band, and its size is rough", "VASP supplied the band edges' small steps from the k-mesh to the true extrema, and the spin–orbit shift", "the two mixed elements' chemical potentials differ as the energies of formation of AlN and GaN do, or as nearly as the contact allows", "in choosing the cells, any more or less N than a stoichiometric face has was priced at whichever end of the semiconductor's range of chemical potentials favours it least", "AlGaN₂ is an ordered crystal, which stands for the alloy with equal parts"], "electron_barrier_eV": 1.67, "hole_barrier_eV": 2.52, "hse06_band_gap_eV": 4.18, "interface_energy_J_per_m2": 1.81, "interface_energy_with_no_reservoir_J_per_m2": 2.06, "values_are": "means over the cells", "cells_without_a_result": 0, "barrier_standard_error_eV": 0.27, "barrier_standard_error_is": "from the 0.27 eV by which such a contact's cells usually scatter", "chemical_potentials_against_the_elements_eV": {"Al": -2.6, "Ga": -0.65, "N": -0.65, "V": -0.26, "Ge": -0.77}, "cells": [{"contact_face": "(100)", "contact_strains_percent": [1.5, -6.1], "area_angstrom2": 64.1, "formula": "Al36Ga39Ge15N77V48", "electron_barrier_eV": 1.67, "hole_barrier_eV": 2.52, "interface_energy_J_per_m2": 1.81, "rough_electron_barrier_at_the_opposite_face_eV": 1.61, "k_mesh": [4, 4, 1], "largest_force_eV_per_angstrom": 0.074, "relaxation_settled": true, "thickest_mixed_layer_angstrom": 0.2, "contact_atoms": 63, "contact_atoms_over_3.6_angstrom_from_the_semiconductors": 38, "structure_from_the_learned_potential": {"lattice_angstrom": [[-6.291, 0.0, 0.0], [-3.145, -10.195, 0.0], [0.189, -4.823, 39.407]], "species": ["V", "V", "V", "V", "V", "Ge", "Ge", "Ge", "V", "V", "V", "V", "V", "V", "N", "V", "V", "Ga", "Ga", "Ga", "Ga", "N", "N", "N", "N", "N", "N", "N", "Al", "N", "Al", "Al", "Al", "Ga", "N", "Ga", "Ga", "Ga", "N", "N", "N", "N", "N", "Al", "N", "N", "Al", "Al", "Al", "N", "N", "N", "N", "Ga", "Ga", "Ga", "Ga", "Al", "N", "Al", "N", "Al", "N", "Al", "N", "Ga", "N", "Ga", "N", "Ga", "N", "Ga", "N", "Al", "N", "Al", "N", "Al", "N", "Al", "N", "Ga", "N", "Ga", "N", "Ga", "N", "Ga", "N", "Al", "N", "Al", "N", "Al", "N", "Al", "N", "Ga", "N", "Ga", "N", "Ga", "N", "Ga", "N", "Al", "N", "Al", "N", "Al", "N", "Al", "N", "Ga", "N", "Ga", "N", "Ga", "N", "Ga", "N", "Al", "N", "Al", "N", "Al", "N", "Al", "N", "Ga", "N", "Ga", "N", "Ga", "N", "Ga", "N", "Al", "Al", "Al", "Al", "N", "N", "N", "N", "N", "N", "N", "Ga", "N", "Ga", "Ga", "Ga", "Al", "Al", "Al", "N", "Al", "N", "N", "N", "N", "N", "N", "N", "V", "Ga", "Ga", "Ga", "V", "V", "V", "Ge", "V", "V", "Ge", "V", "Ge", "V", "V", "V", "V", "V", "V", "V", "Ge", "Ge", "Ge", "V", "V", "V", "V", "V", "V", "V", "V", "V", "Ge", "Ge", "Ge", "V", "V", "V", "V", "V", "V", "V", "V", "V", "Ge", "Ge", "Ge", "V", "V", "V"], "cartesian_positions_angstrom": [[-4.942, -9.024, -17.03], [-8.046, -5.633, -16.988], [-4.914, -2.24, -17.038], [-8.884, -9.784, -16.218], [-4.099, -4.849, -16.168], [-3.393, -0.49, -16.069], [-6.455, -3.954, -16.066], [-3.388, -7.317, -15.94], [-0.956, -1.368, -15.955], [-2.539, -3.047, -15.882], [-7.292, -8.105, -15.79], [-5.756, -6.52, -15.819], [-4.708, -9.578, -14.26], [-1.631, -5.169, -14.21], [-1.564, -1.732, -14.141], [-4.666, -4.284, -13.984], [-7.863, -9.891, -13.936], [-6.257, -7.523, -13.327], [-3.0, -7.532, -13.274], [-3.218, -2.266, -13.254], [-6.291, -2.387, -13.209], [-6.422, -4.454, -13.159], [-3.087, -4.58, -13.101], [-6.249, -9.638, -13.052], [-3.173, -9.57, -13.056], [-6.29, -6.988, -11.442], [-3.139, -7.005, -11.393], [-3.138, -1.881, -11.37], [-6.317, -5.091, -11.346], [-6.3, -1.866, -11.361], [-3.142, -5.117, -11.289], [-3.125, 0.004, -11.251], [-6.303, 0.018, -11.259], [-4.722, -7.65, -10.475], [-4.735, -4.522, -10.455], [-7.851, -7.656, -10.463], [-4.721, -2.558, -10.458], [-1.574, -2.566, -10.446], [-1.576, -4.525, -10.422], [-7.856, -9.614, -10.409], [-4.716, -9.605, -10.389], [-4.721, -6.986, -8.661], [-7.858, -6.989, -8.655], [-4.726, -5.094, -8.614], [-4.718, -1.895, -8.647], [-1.575, -1.892, -8.641], [-7.862, -5.097, -8.601], [-4.716, 0.0, -8.588], [-1.571, 0.002, -8.58], [-3.15, -4.522, -7.723], [-6.292, -4.519, -7.716], [-3.143, -9.614, -7.706], [-6.291, -9.616, -7.705], [-3.146, -7.649, -7.727], [-6.288, -7.651, -7.72], [-6.29, -2.554, -7.716], [-3.147, -2.557, -7.716], [-3.146, -5.09, -5.894], [-3.146, -6.984, -5.918], [-6.29, -5.09, -5.891], [-6.291, -6.983, -5.914], [-3.144, -10.186, -5.886], [-6.291, -1.886, -5.912], [-6.29, -10.188, -5.886], [-3.146, -1.887, -5.911], [-4.718, -7.645, -4.994], [-4.718, -9.611, -4.994], [-7.864, -7.645, -4.994], [-7.864, -9.611, -4.994], [-1.573, -2.548, -4.994], [-1.573, -4.514, -4.994], [-4.718, -2.548, -4.994], [-4.718, -4.514, -4.994], [-1.573, -5.086, -3.178], [-7.864, -6.978, -3.178], [-4.718, -5.086, -3.178], [-4.718, -6.978, -3.178], [-7.864, -10.184, -3.178], [-4.718, -1.881, -3.178], [-4.718, -10.184, -3.178], [-1.573, -1.881, -3.178], [-3.145, -7.645, -2.27], [-3.145, -9.611, -2.27], [-6.291, -7.645, -2.27], [-6.291, -9.611, -2.27], [-6.291, -2.548, -2.27], [-6.291, -4.514, -2.27], [-3.145, -2.548, -2.27], [-3.145, -4.514, -2.27], [-6.291, -5.086, -0.454], [-6.291, -6.978, -0.454], [-3.145, -5.086, -0.454], [-3.145, -6.978, -0.454], [-6.291, -10.184, -0.454], [-3.145, -1.881, -0.454], [-3.145, -10.184, -0.454], [-6.291, -1.881, -0.454], [-7.864, -7.645, 0.454], [-7.864, -9.611, 0.454], [-4.718, -7.645, 0.454], [-4.718, -9.611, 0.454], [-4.718, -2.548, 0.454], [-4.718, -4.514, 0.454], [-1.573, -2.548, 0.454], [-1.573, -4.514, 0.454], [-4.718, -5.086, 2.27], [-4.718, -6.978, 2.27], [-1.573, -5.086, 2.27], [-7.864, -6.978, 2.27], [-4.718, -10.184, 2.27], [-1.573, -1.881, 2.27], [-7.864, -10.184, 2.27], [-4.718, -1.881, 2.27], [-6.291, -7.645, 3.178], [-6.291, -9.611, 3.178], [-3.145, -7.645, 3.178], [-3.145, -9.611, 3.178], [-3.145, -2.548, 3.178], [-3.145, -4.514, 3.178], [-6.291, -2.548, 3.178], [-6.291, -4.514, 3.178], [-3.145, -5.086, 4.994], [-3.145, -6.978, 4.994], [-6.291, -5.086, 4.994], [-6.291, -6.978, 4.994], [-3.145, -10.184, 4.994], [-6.291, -1.881, 4.994], [-6.291, -10.184, 4.994], [-3.145, -1.881, 4.994], [-4.72, -7.639, 5.901], [-4.716, -9.603, 5.883], [-7.863, -7.64, 5.908], [-7.859, -9.607, 5.905], [-1.57, -2.552, 5.884], [-1.578, -4.514, 5.912], [-4.719, -2.541, 5.896], [-4.721, -4.505, 5.905], [-1.554, 0.017, 7.663], [-4.733, -5.092, 7.698], [-4.693, 0.027, 7.704], [-1.596, -5.095, 7.714], [-1.56, -1.881, 7.714], [-4.731, -6.978, 7.739], [-4.716, -1.874, 7.747], [-7.869, -6.984, 7.756], [-3.144, -9.597, 8.569], [-6.24, -9.606, 8.595], [-6.304, -4.52, 8.607], [-3.129, -2.567, 8.583], [-3.18, -4.51, 8.629], [-6.295, -2.569, 8.612], [-3.163, -7.618, 8.662], [-6.29, -7.637, 8.67], [-6.282, 0.022, 10.325], [-3.012, 0.042, 10.382], [-6.343, -5.066, 10.404], [-3.046, -1.889, 10.445], [-3.237, -5.034, 10.458], [-3.181, -6.909, 10.496], [-6.34, -1.891, 10.491], [-6.307, -6.956, 10.54], [-7.797, -9.591, 11.04], [-1.623, -4.257, 11.127], [-4.614, -9.532, 11.303], [-4.84, -4.455, 11.352], [-1.601, -2.532, 11.422], [-4.683, -2.485, 11.459], [-7.912, -7.576, 11.485], [-4.705, -7.518, 11.555], [-4.816, -0.028, 12.758], [-4.117, -9.66, 13.193], [-5.362, -4.521, 13.291], [-6.364, -1.879, 13.79], [-6.996, -6.199, 13.8], [-2.499, -1.108, 13.955], [-3.073, -5.324, 13.925], [-2.467, -7.935, 13.968], [-6.367, -8.777, 14.025], [-3.966, -2.743, 14.028], [-4.74, -7.033, 14.713], [-1.537, -3.61, 14.886], [-4.812, -0.271, 15.147], [-5.569, -9.639, 16.313], [-2.405, -6.206, 16.246], [-5.597, -2.808, 16.188], [-3.171, -1.963, 16.338], [-3.195, -8.72, 16.292], [-6.284, -5.351, 16.142], [-0.777, -1.087, 16.251], [-7.058, -7.862, 16.297], [-3.899, -4.481, 16.258], [-1.575, -3.678, 17.393], [-4.744, -0.231, 17.501], [-4.749, -7.028, 17.398], [-2.416, -1.086, 18.682], [-2.412, -7.867, 18.675], [-5.565, -4.484, 18.597], [-6.313, -1.962, 18.639], [-6.305, -8.736, 18.674], [-3.161, -5.353, 18.642], [-3.914, -2.828, 18.686], [-3.911, -9.62, 18.669], [-7.04, -6.202, 18.612], [-1.606, -3.634, 19.868], [-4.734, -0.27, 19.923], [-4.725, -7.049, 19.858], [-5.55, -9.647, 21.022], [-2.416, -6.214, 21.054], [-5.574, -2.795, 21.058], [-3.166, -1.955, 21.126], [-3.135, -8.725, 21.039], [-6.319, -5.362, 20.987], [-0.767, -1.102, 21.039], [-7.042, -7.868, 21.06], [-3.915, -4.452, 21.011]]}, "structure_relaxed_in_r2scan": {"lattice_angstrom": [[-6.291, 0.0, 0.0], [-3.145, -10.195, 0.0], [0.127, -4.927, 39.351]], "species": ["V", "V", "V", "V", "V", "Ge", "Ge", "Ge", "V", "V", "V", "V", "V", "V", "N", "V", "V", "Ga", "Ga", "Ga", "Ga", "N", "N", "N", "N", "N", "N", "N", "Al", "N", "Al", "Al", "Al", "Ga", "N", "Ga", "Ga", "Ga", "N", "N", "N", "N", "N", "Al", "N", "N", "Al", "Al", "Al", "N", "N", "N", "N", "Ga", "Ga", "Ga", "Ga", "Al", "N", "Al", "N", "Al", "N", "Al", "N", "Ga", "N", "Ga", "N", "Ga", "N", "Ga", "N", "Al", "N", "Al", "N", "Al", "N", "Al", "N", "Ga", "N", "Ga", "N", "Ga", "N", "Ga", "N", "Al", "N", "Al", "N", "Al", "N", "Al", "N", "Ga", "N", "Ga", "N", "Ga", "N", "Ga", "N", "Al", "N", "Al", "N", "Al", "N", "Al", "N", "Ga", "N", "Ga", "N", "Ga", "N", "Ga", "N", "Al", "N", "Al", "N", "Al", "N", "Al", "N", "Ga", "N", "Ga", "N", "Ga", "N", "Ga", "N", "Al", "Al", "Al", "Al", "N", "N", "N", "N", "N", "N", "N", "Ga", "N", "Ga", "Ga", "Ga", "Al", "Al", "Al", "N", "Al", "N", "N", "N", "N", "N", "N", "N", "V", "Ga", "Ga", "Ga", "V", "V", "V", "Ge", "V", "V", "Ge", "V", "Ge", "V", "V", "V", "V", "V", "V", "V", "Ge", "Ge", "Ge", "V", "V", "V", "V", "V", "V", "V", "V", "V", "Ge", "Ge", "Ge", "V", "V", "V", "V", "V", "V", "V", "V", "V", "Ge", "Ge", "Ge", "V", "V", "V"], "cartesian_positions_angstrom": [[-4.883, -8.933, -17.04], [-7.992, -5.534, -17.007], [-4.851, -2.149, -16.955], [-8.866, -9.71, -16.229], [-4.035, -4.758, -16.134], [-3.326, -0.388, -16.087], [-6.426, -3.863, -16.048], [-3.311, -7.224, -15.936], [-0.856, -1.271, -15.958], [-2.527, -2.964, -15.871], [-7.232, -8.092, -15.816], [-5.696, -6.386, -15.85], [-4.713, -9.527, -14.22], [-1.58, -5.154, -14.196], [-1.532, -1.562, -14.151], [-4.61, -4.236, -13.937], [-7.876, -9.877, -13.914], [-6.315, -7.466, -13.38], [-3.015, -7.474, -13.287], [-3.282, -2.072, -13.347], [-6.284, -2.294, -13.237], [-6.421, -4.392, -13.138], [-3.12, -4.813, -13.111], [-6.258, -9.704, -13.046], [-3.157, -9.541, -13.041], [-6.296, -6.982, -11.45], [-3.141, -7.026, -11.355], [-3.146, -1.894, -11.374], [-6.321, -5.083, -11.359], [-6.306, -1.855, -11.335], [-3.153, -5.146, -11.28], [-3.133, -0.017, -11.242], [-6.301, 0.023, -11.258], [-4.736, -7.656, -10.496], [-4.741, -4.522, -10.442], [-7.846, -7.658, -10.476], [-4.722, -2.557, -10.475], [-1.586, -2.57, -10.474], [-1.584, -4.526, -10.417], [-7.855, -9.612, -10.391], [-4.725, -9.606, -10.381], [-4.728, -6.989, -8.656], [-7.858, -6.991, -8.644], [-4.732, -5.095, -8.625], [-4.72, -1.898, -8.638], [-1.58, -1.898, -8.636], [-7.865, -5.097, -8.613], [-4.719, -0.002, -8.594], [-1.575, -0.002, -8.589], [-3.154, -4.523, -7.716], [-6.296, -4.517, -7.71], [-3.146, -9.614, -7.7], [-6.293, -9.616, -7.695], [-3.15, -7.65, -7.74], [-6.29, -7.653, -7.726], [-6.295, -2.556, -7.728], [-3.15, -2.56, -7.725], [-3.147, -5.092, -5.903], [-3.146, -6.988, -5.913], [-6.291, -5.09, -5.899], [-6.29, -6.986, -5.905], [-3.145, -10.188, -5.894], [-6.291, -1.889, -5.906], [-6.291, -10.19, -5.892], [-3.146, -1.891, -5.904], [-4.718, -7.645, -4.994], [-4.718, -9.611, -4.994], [-7.864, -7.645, -4.994], [-7.864, -9.611, -4.994], [-1.573, -2.548, -4.994], [-1.573, -4.514, -4.994], [-4.718, -2.548, -4.994], [-4.718, -4.514, -4.994], [-1.573, -5.086, -3.178], [-7.864, -6.978, -3.178], [-4.718, -5.086, -3.178], [-4.718, -6.978, -3.178], [-7.864, -10.184, -3.178], [-4.718, -1.881, -3.178], [-4.718, -10.184, -3.178], [-1.573, -1.881, -3.178], [-3.145, -7.645, -2.27], [-3.145, -9.611, -2.27], [-6.291, -7.645, -2.27], [-6.291, -9.611, -2.27], [-6.291, -2.548, -2.27], [-6.291, -4.514, -2.27], [-3.145, -2.548, -2.27], [-3.145, -4.514, -2.27], [-6.291, -5.086, -0.454], [-6.291, -6.978, -0.454], [-3.145, -5.086, -0.454], [-3.145, -6.978, -0.454], [-6.291, -10.184, -0.454], [-3.145, -1.881, -0.454], [-3.145, -10.184, -0.454], [-6.291, -1.881, -0.454], [-7.864, -7.645, 0.454], [-7.864, -9.611, 0.454], [-4.718, -7.645, 0.454], [-4.718, -9.611, 0.454], [-4.718, -2.548, 0.454], [-4.718, -4.514, 0.454], [-1.573, -2.548, 0.454], [-1.573, -4.514, 0.454], [-4.718, -5.086, 2.27], [-4.718, -6.978, 2.27], [-1.573, -5.086, 2.27], [-7.864, -6.978, 2.27], [-4.718, -10.184, 2.27], [-1.573, -1.881, 2.27], [-7.864, -10.184, 2.27], [-4.718, -1.881, 2.27], [-6.291, -7.645, 3.178], [-6.291, -9.611, 3.178], [-3.145, -7.645, 3.178], [-3.145, -9.611, 3.178], [-3.145, -2.548, 3.178], [-3.145, -4.514, 3.178], [-6.291, -2.548, 3.178], [-6.291, -4.514, 3.178], [-3.145, -5.086, 4.994], [-3.145, -6.978, 4.994], [-6.291, -5.086, 4.994], [-6.291, -6.978, 4.994], [-3.145, -10.184, 4.994], [-6.291, -1.881, 4.994], [-6.291, -10.184, 4.994], [-3.145, -1.881, 4.994], [-4.72, -7.639, 5.914], [-4.716, -9.6, 5.871], [-7.863, -7.64, 5.924], [-7.858, -9.606, 5.896], [-1.57, -2.555, 5.895], [-1.577, -4.515, 5.904], [-4.719, -2.541, 5.911], [-4.72, -4.504, 5.897], [-1.555, 0.022, 7.667], [-4.733, -5.088, 7.709], [-4.694, 0.033, 7.716], [-1.593, -5.094, 7.724], [-1.554, -1.878, 7.702], [-4.729, -6.975, 7.733], [-4.71, -1.872, 7.742], [-7.867, -6.986, 7.756], [-3.148, -9.585, 8.556], [-6.238, -9.598, 8.583], [-6.304, -4.511, 8.6], [-3.12, -2.561, 8.598], [-3.175, -4.503, 8.62], [-6.291, -2.56, 8.635], [-3.166, -7.612, 8.689], [-6.284, -7.633, 8.696], [-6.299, 0.038, 10.331], [-3.013, 0.056, 10.394], [-6.335, -5.063, 10.418], [-3.022, -1.868, 10.421], [-3.234, -5.027, 10.471], [-3.18, -6.903, 10.497], [-6.327, -1.872, 10.471], [-6.295, -6.952, 10.535], [-7.807, -9.585, 11.014], [-1.616, -4.251, 11.139], [-4.622, -9.524, 11.313], [-4.831, -4.43, 11.33], [-1.595, -2.532, 11.425], [-4.675, -2.46, 11.469], [-7.904, -7.571, 11.497], [-4.699, -7.47, 11.656], [-4.84, -0.011, 12.738], [-4.085, -9.641, 13.2], [-5.421, -4.509, 13.281], [-6.374, -1.881, 13.758], [-7.02, -6.22, 13.809], [-2.537, -1.103, 13.905], [-3.102, -5.301, 13.908], [-2.472, -7.856, 13.938], [-6.389, -8.783, 14.014], [-3.969, -2.746, 13.986], [-4.762, -7.023, 14.596], [-1.54, -3.623, 14.82], [-4.789, -0.287, 15.09], [-5.593, -9.653, 16.273], [-2.421, -6.207, 16.211], [-5.61, -2.825, 16.141], [-3.17, -1.984, 16.292], [-3.209, -8.73, 16.245], [-6.294, -5.344, 16.126], [-0.795, -1.088, 16.193], [-7.061, -7.858, 16.266], [-3.899, -4.487, 16.242], [-1.591, -3.684, 17.346], [-4.769, -0.237, 17.411], [-4.756, -7.037, 17.336], [-2.425, -1.09, 18.616], [-2.44, -7.887, 18.623], [-5.572, -4.5, 18.563], [-6.324, -1.968, 18.589], [-6.32, -8.746, 18.636], [-3.168, -5.365, 18.606], [-3.924, -2.837, 18.627], [-3.92, -9.624, 18.622], [-7.042, -6.212, 18.577], [-1.609, -3.638, 19.824], [-4.744, -0.283, 19.86], [-4.734, -7.065, 19.832], [-5.576, -9.654, 21.003], [-2.432, -6.246, 21.0], [-5.587, -2.802, 21.003], [-3.176, -1.969, 21.073], [-3.152, -8.749, 20.994], [-6.325, -5.372, 20.918], [-0.776, -1.111, 20.996], [-7.046, -7.872, 21.022], [-3.912, -4.478, 20.97]]}}], "notes_on_the_results": {"notes": ["the search could add or remove atoms at the chemical potentials given, as if from a reservoir, and the interface energy includes what that gained; had the two crystals been their only source, with pure elements left over or the alloy's proportions shifted, the same cells would give 2.06 J/m², or less if those elements reacted in turn"]}, "run_times": ["structure search with the learned potential PET-MAD (215 atoms): 1,037 s on 16 vCPUs (AMD EPYC).", "r²SCAN relaxation in our DFT code (215 atoms): 569 s on 16 vCPUs (Intel Xeon).", "r²SCAN single point in our DFT code (215 atoms): 3,458 s on 16 vCPUs (Intel Xeon)."]}